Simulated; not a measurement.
{"formula": "Na4SeS", "space_group": "I4_1/amd", "property": "orbital make-up of the electronic states", "method": {"name": "r²SCAN+rVV10, with Löwdin's projections of the states", "program": "our DFT code", "known_error": "In our tests on 61 crystals, our DFT code and VASP agreed within 0.05 eV on a centre and 1 point on a share nine times in ten, but another choice of orbitals often changes a share by 10 to 60% of itself, and typically moves a centre by 0.1 eV, or by 0.3 for an early metal's d and 0.7 for a metal's p."}, "notes": ["Our DFT code projects the states on free atoms' orbitals, made orthogonal by Löwdin's method, and our own script averages over energy, so counts and shares are approximate.", "A shell's centre is the mean energy of the middle 80% of its filled states, over all its element's atoms, and its marks are the means around their 10% and 90% points. Its count includes its share of the bonds, so a formally empty shell has one too.", "Energies are from the valence-band top, and states are counted down to −17 eV. A shell may have gaps between its marks, so its centre is a mean and needn't be a level. Weight in a distant band can pull a mark far out, and the centre too.", "The shares of the highest filled and the lowest empty state are means over any states that are degenerate with them. Those within 0.3 eV can differ, since a flatter band nearby can outweigh that state.", "These states are calculated without spin–orbit coupling, which would split Se 4p.", "The remaining notes are on the crystal's structure and ground state.", "The gap in r²SCAN+rVV10 is typically 20 to 30% too narrow, by our tests."], "caution": "Some of these results are doubtful; see the notes after them.", "values": {"filled_shells": {"Se 4p": {"electrons_per_atom": 5.4, "centre_eV": -0.58, "lower_mark_eV": -1.4, "upper_mark_eV": -0.1}, "S 3p": {"electrons_per_atom": 5.4, "centre_eV": -0.73, "lower_mark_eV": -1.4, "upper_mark_eV": -0.2}}, "shares_within_0.3_eV_of_the_valence_band_top_percent": {"Se 4p": 65, "S 3p": 33, "the rest": 2}, "shares_within_0.3_eV_of_the_conduction_band_bottom_percent": {"Se 4p": 3, "S 3p": 2, "the rest": 95}, "shares_of_the_highest_filled_state_percent": {"Se 4p": 66, "S 3p": 33, "the rest": 1}, "shares_of_the_lowest_empty_state_percent": {"the rest": 100}}, "structure": {"origin_choice": 2, "cell": {"a": 6.621, "c": 13.215}, "sites": [["Na", "16f", 0.2584, 0, 0], ["Se", "4a", 0, 0.75, 0.125], ["S", "4b", 0, 0.25, 0.375]], "relaxed_in": "r²SCAN+rVV10", "starting_structure": "a calculated one from the Alexandria database"}, "ground_state": {"method": "r²SCAN+rVV10", "program": "our DFT code", "energy_above_hull_meV_per_atom": 3, "magnetic_order": "none"}, "notes_on_the_results": {"notes": ["The rest of the states lies in shells that aren't named, such as most elements' outer s, or in no orbital, as between the atoms. At the conduction-band bottom it is so large that the named shells are a poor description. Most metals' empty p shells aren't projected on, so their neighbours' counts and shares take in part of that weight."]}, "run_times": {"this_property": ["Our DFT code, r²SCAN+rVV10 single point with density of states (12 atoms, 5×5×5 k-mesh, 10×10×10 k-mesh for the density of states): 26 s on 16 vCPUs (Intel Xeon)."]}}